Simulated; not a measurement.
{"material": "amorphous SiO₂/largely crystalline HfO₂ with an oxide layer of 75% Gd and 25% Sr", "family": "dipole layers between amorphous silica and largely crystalline hafnia", "design": {"dopant": "Sr", "codopant": "Gd", "share": 75}, "added_cations_1e14_per_cm2": {"Gd": 5.44, "Sr": 1.81}, "method": "Learned potentials made this structure. NEP89 quenched the two films, and PET-MAD relaxed them, and then, with every mass set to 25 u, melted the middle of the stack at 5000 K, held it at 3200 K for 4.5 ps, cooled it to 1400 K in 9 ps and then to 100 K, and relaxed it. r²SCAN in VASP at 420 eV (PAW, Γ point, dipole correction) then relaxed it for up to 12 steps, towards 0.12 eV/Å. Atoms tagged 0 stayed where the potentials put them, and those tagged 2 moved as one body. A threshold shift is the vacuum step of a blank, which is the same stack with a layer of HfO₂, less this stack's. The learned potential is poor for open 4f shells, so it melted Y in place of Gd, and only the DFT relaxation tells the two apart. There Gd is trivalent, with its 4f electrons held in the core, so their levels are left out of the gap. Our DFT code has no PAW file of Eu, Gd or Yb with 4f in the core, so VASP calculated these cells. The undoped ones are our DFT code's.", "check_against_measurements": "This method missed its check: for six elements, differences between mean shifts were 0.32 V off, where 0.25 was allowed and predicting no change gives 0.44. That supports a large change's direction, and not its size. The other quantities are unchecked. Measured with Gd alone, in other stacks: about −0.35 V from a cap of unknown dose, though +0.11 V without the gate's silicon overlayer (Caraveo-Frescas et al., Applied Physics Letters, 2012). Measured with Sr alone, in other stacks: the most negative of five caps of unknown dose (Kirsch et al., Applied Physics Letters, 2008), whose shifts were 0.25 to 0.6 V in size (Sivasubramani et al., VLSI Symposium 2007).", "limits": "There is no silicon channel, gate metal or fixed charge, and the layer was put at the interface by hand. The potentials have no explicit long-range electrostatics. PET-MAD's energies favour large dipoles more than r²SCAN's do, so it probably exaggerates differences between layers. The slab's free faces can set its gap. The melt's height is fixed by an assumed volume for each oxide, which the added thickness mostly repeats.", "note": "This is one small glass. Its step scatters from glass to glass by 0.6 to 1.2 V, depending on the layer, so only the mean of many is a prediction. A state's shares are of its weight inside VASP's PAW spheres, and another division would give other shares.", "zero_of_the_shifts": "The blank only adds HfO₂ to HfO₂, which should shift nothing, yet its vacuum step lies 0.26 ± 0.05 V from that of the stack with no layer, for an unknown cause. So the zero of these shifts is unsure by about that much, and those from the blank were mostly more negative than the measured ones.", "threshold_shift_of_all_cells_V": {"mean": -0.618, "standard_error": 0.074, "cells": 128, "mean_from_the_stack_with_no_layer": -0.353}, "r2SCAN": {"vacuum_step_hafnia_less_silica_eV": -1.636, "slab_gap_eV": 4.124, "highest_filled_state_shares": {"Si": 0.0, "O": 0.91, "Hf": 0.02, "Gd": 0.07, "Sr": 0.0}, "lowest_empty_state_shares": {"Si": 0.0, "O": 0.14, "Hf": 0.84, "Gd": 0.01, "Sr": 0.0}, "threshold_shift_V": 0.163, "largest_force_left_eV_per_angstrom": 0.091, "dopants": {"Gd": {"effective_coordination_number": 4.91, "oxygen_bond_angstrom": 2.273, "share_of_its_oxygens_on_Si": 0.33, "share_of_its_oxygens_on_Hf": 0.74}, "Sr": {"effective_coordination_number": 4.48, "oxygen_bond_angstrom": 2.51, "share_of_its_oxygens_on_Si": 0.5, "share_of_its_oxygens_on_Hf": 0.7}}, "Si_O_Si_bridges": 41, "oxygens_on_one_Si": 14, "O_O_bonds": 0}, "structure_from_the_learned_potentials": {"cell_angstrom": [10.5, 10.5, 29.0], "elements": "Si Si O O O O O Si O O Si O O O Si O O O Si O O Si Si O O O O Si O O O O Si O Si O Si O Si O O O O O Si O Si Si Si O O Si Si O O O O O O Si O O O O O Si O Si Si O Si O O O O Hf O Hf Hf Hf O O O O O O Hf Hf Hf O O O Hf Hf Hf O O O O O Hf O O O O Hf Hf O O Hf O Hf O O O Hf Hf O O O Hf Hf O O Hf O Hf Hf O Hf O Hf O O O O O O O O O O O O O O O Gd O Gd Gd Gd Gd Sr Gd O O O O O O O Sr", "tags": "0001110101000000110010010001101100011110110111111000000001011011000101102221221221121121121221121121222211112222121212121211112221221111111122221111111111111111111", "positions_angstrom": [[7.484, 8.54, 6.088], [7.099, 0.85, 6.076], [1.597, 6.34, 5.745], [4.77, 9.681, 11.452], [5.452, 4.134, 12.036], [8.634, 9.83, 11.833], [4.735, 9.194, 8.754], [3.585, 9.523, 12.588], [6.748, 2.186, 5.21], [0.248, 0.668, 10.966], [2.865, 2.581, 6.213], [6.34, 3.605, 7.32], [8.898, 7.745, 6.134], [1.711, 3.65, 5.776], [1.023, 4.974, 6.387], [5.766, 0.5, 6.976], [4.753, 6.373, 10.867], [9.215, 5.424, 12.596], [5.43, 6.338, 5.851], [4.28, 2.982, 5.573], [6.232, 1.289, 12.006], [6.027, 9.98, 8.226], [9.657, 0.68, 7.906], [10.074, 3.029, 11.329], [5.428, 6.012, 7.466], [2.886, 7.628, 7.702], [1.308, 4.886, 7.989], [5.098, 4.856, 10.584], [1.802, 6.691, 10.049], [9.919, 5.189, 6.195], [6.507, 0.199, 9.598], [1.124, 4.569, 12.844], [6.574, 5.019, 8.103], [10.076, 2.051, 8.701], [5.82, 3.424, 5.78], [3.935, 4.033, 9.827], [5.453, 0.574, 10.822], [6.852, 0.345, 15.258], [1.742, 8.038, 10.93], [6.456, 7.503, 5.422], [1.838, 2.538, 10.084], [10.369, 5.23, 10.284], [7.07, 8.876, 7.636], [2.668, 8.087, 12.272], [4.742, 3.955, 13.489], [6.46, 4.763, 9.677], [10.355, 4.577, 11.799], [7.463, 0.69, 16.682], [9.79, 9.877, 10.715], [3.097, 2.569, 7.812], [2.08, 8.963, 5.616], [1.762, 10.338, 6.447], [2.645, 7.499, 6.098], [8.332, 1.097, 7.096], [2.472, 10.2, 7.89], [7.482, 9.965, 5.276], [10.321, 6.966, 8.146], [2.444, 9.135, 10.026], [4.007, 6.961, 5.408], [0.711, 5.937, 9.105], [4.392, 8.962, 13.877], [2.395, 1.121, 5.692], [9.467, 10.025, 9.099], [4.271, 1.442, 10.049], [0.201, 0.15, 6.776], [9.241, 6.435, 7.025], [7.943, 5.784, 7.716], [0.3, 2.109, 10.197], [3.154, 8.936, 8.624], [0.176, 8.501, 11.156], [3.318, 2.593, 9.422], [5.884, 4.93, 5.124], [5.496, 4.198, 21.86], [5.499, 7.699, 21.853], [8.024, 0.705, 22.054], [7.858, 4.679, 13.969], [8.021, 7.703, 22.051], [4.24, 0.698, 23.437], [5.301, 0.62, 19.659], [9.49, 4.201, 23.449], [2.77, 7.696, 22.044], [1.5, 2.911, 15.494], [1.658, 4.293, 18.239], [0.249, 0.712, 21.856], [4.259, 2.265, 19.059], [1.083, 5.977, 20.274], [4.241, 4.197, 23.443], [8.023, 3.228, 18.59], [0.395, 7.875, 19.713], [5.53, 2.451, 23.817], [0.855, 0.775, 17.809], [0.246, 4.199, 21.866], [9.49, 7.702, 23.438], [5.263, 7.619, 19.677], [0.381, 4.098, 19.75], [3.09, 2.444, 23.872], [1.498, 9.506, 20.229], [9.508, 2.347, 19.647], [0.282, 9.453, 23.8], [9.507, 9.648, 19.777], [1.658, 9.449, 22.333], [0.248, 7.698, 21.855], [2.774, 0.702, 22.047], [3.091, 9.447, 23.858], [10.056, 0.366, 14.507], [0.209, 9.993, 16.116], [5.229, 4.266, 19.739], [6.426, 0.289, 17.938], [8.34, 5.957, 23.871], [9.493, 0.703, 23.441], [5.501, 0.709, 21.858], [1.654, 2.449, 22.346], [9.226, 7.458, 18.575], [5.53, 9.45, 23.805], [8.696, 10.148, 17.09], [6.906, 5.951, 22.342], [0.305, 0.715, 19.722], [8.022, 4.202, 22.063], [4.188, 7.011, 16.59], [3.092, 5.952, 23.869], [2.72, 6.006, 17.483], [6.909, 9.453, 22.341], [1.522, 2.404, 20.2], [8.56, 2.901, 13.712], [7.959, 9.005, 18.643], [6.309, 4.314, 18.085], [4.239, 7.696, 23.432], [1.654, 5.946, 22.345], [8.343, 9.452, 23.869], [2.202, 4.514, 14.576], [0.28, 5.954, 23.817], [6.906, 2.453, 22.348], [4.053, 5.926, 19.213], [6.419, 5.899, 20.284], [6.717, 9.407, 20.23], [7.993, 2.185, 16.945], [4.311, 9.46, 19.273], [10.101, 8.164, 15.604], [9.372, 4.69, 18.523], [6.689, 2.582, 20.117], [8.342, 2.451, 23.876], [5.53, 5.95, 23.809], [0.282, 2.448, 23.82], [2.77, 4.198, 22.06], [1.4, 5.808, 15.85], [8.211, 5.341, 15.78], [2.642, 0.262, 12.609], [9.925, 6.318, 16.789], [2.09, 10.469, 15.564], [5.042, 7.102, 12.822], [5.685, 5.425, 16.274], [1.491, 1.364, 13.917], [2.469, 2.504, 17.451], [9.138, 7.854, 13.307], [7.894, 0.975, 13.336], [1.373, 7.453, 18.01], [3.677, 4.345, 16.522], [6.912, 6.585, 13.664], [4.012, 5.423, 13.874], [5.979, 3.921, 14.553], [3.502, 2.967, 13.705], [6.43, 7.756, 18.108], [4.363, 9.373, 16.213]]}, "structure_after_r2SCAN": {"cell_angstrom": [10.5, 10.5, 29.0], "elements": "Si Si O O O O O Si O O Si O O O Si O O O Si O O Si Si O O O O Si O O O O Si O Si O Si O Si O O O O O Si O Si Si Si O O Si Si O O O O O O Si O O O O O Si O Si Si O Si O O O O Hf O Hf Hf Hf O O O O O O Hf Hf Hf O O O Hf Hf Hf O O O O O Hf O O O O Hf Hf O O Hf O Hf O O O Hf Hf O O O Hf Hf O O Hf O Hf Hf O Hf O Hf O O O O O O O O O O O O O O O Gd O Gd Gd Gd Gd Sr Gd O O O O O O O Sr", "tags": "0001110101000000110010010001101100011110110111111000000001011011000101102221221221121121121221121121222211112222121212121211112221221111111122221111111111111111111", "positions_angstrom": [[7.484, 8.54, 6.088], [7.099, 0.85, 6.076], [1.597, 6.34, 5.745], [4.657, 9.719, 11.416], [5.365, 4.355, 12.027], [8.437, 9.841, 11.693], [4.735, 9.194, 8.754], [3.436, 9.65, 12.544], [6.748, 2.186, 5.21], [0.131, 0.686, 11.0], [2.865, 2.581, 6.213], [6.34, 3.605, 7.32], [8.898, 7.745, 6.134], [1.711, 3.65, 5.776], [1.023, 4.974, 6.387], [5.766, 0.5, 6.976], [4.619, 6.456, 10.646], [8.838, 5.414, 12.386], [5.43, 6.338, 5.851], [4.28, 2.982, 5.573], [5.99, 1.472, 11.874], [6.027, 9.98, 8.226], [9.657, 0.68, 7.906], [9.991, 3.027, 11.345], [5.428, 6.012, 7.466], [2.886, 7.628, 7.702], [1.308, 4.886, 7.989], [5.021, 4.931, 10.501], [1.66, 6.634, 10.14], [9.919, 5.189, 6.195], [6.457, 0.225, 9.597], [0.854, 4.842, 12.677], [6.574, 5.019, 8.103], [10.076, 2.051, 8.701], [5.82, 3.424, 5.78], [3.887, 4.004, 9.845], [5.316, 0.606, 10.74], [6.381, 0.544, 14.98], [1.611, 8.04, 10.918], [6.456, 7.503, 5.422], [1.769, 2.557, 10.105], [10.16, 5.173, 10.134], [7.07, 8.876, 7.636], [2.508, 8.196, 12.267], [4.475, 4.07, 13.378], [6.42, 4.772, 9.674], [10.084, 4.642, 11.685], [6.983, 0.876, 16.404], [9.675, 9.89, 10.682], [3.097, 2.569, 7.812], [2.08, 8.963, 5.616], [1.762, 10.338, 6.447], [2.645, 7.499, 6.098], [8.332, 1.097, 7.096], [2.472, 10.2, 7.89], [7.482, 9.965, 5.276], [10.321, 6.966, 8.146], [2.363, 9.076, 9.985], [4.007, 6.961, 5.408], [0.649, 5.904, 9.097], [4.234, 9.077, 13.818], [2.395, 1.121, 5.692], [9.44, 10.024, 9.064], [4.118, 1.364, 9.935], [0.201, 0.15, 6.776], [9.241, 6.435, 7.025], [7.943, 5.784, 7.716], [0.235, 2.123, 10.208], [3.154, 8.936, 8.624], [0.054, 8.528, 11.121], [3.235, 2.595, 9.411], [5.884, 4.93, 5.124], [4.824, 4.407, 21.495], [4.826, 7.908, 21.488], [7.351, 0.914, 21.689], [7.476, 4.674, 13.785], [7.348, 7.912, 21.686], [3.567, 0.908, 23.072], [4.733, 0.808, 19.319], [8.817, 4.41, 23.084], [2.097, 7.904, 21.679], [1.111, 3.064, 15.173], [0.9, 4.56, 17.82], [-0.424, 0.92, 21.491], [3.69, 2.459, 18.745], [0.465, 6.182, 19.927], [3.568, 4.406, 23.078], [7.403, 3.439, 18.281], [-0.194, 8.09, 19.375], [4.857, 2.66, 23.452], [0.242, 0.949, 17.496], [-0.427, 4.408, 21.501], [8.817, 7.911, 23.073], [4.675, 7.8, 19.308], [-0.264, 4.317, 19.414], [2.418, 2.654, 23.507], [0.866, 9.737, 19.89], [8.887, 2.548, 19.311], [-0.391, 9.662, 23.435], [8.88, 9.858, 19.459], [0.985, 9.658, 21.968], [-0.425, 7.906, 21.49], [2.101, 0.911, 21.682], [2.418, 9.656, 23.493], [9.68, 0.431, 14.247], [-0.226, 10.09, 15.874], [4.61, 4.454, 19.39], [5.912, 0.485, 17.636], [7.667, 6.166, 23.506], [8.82, 0.912, 23.076], [4.828, 0.918, 21.493], [0.981, 2.658, 21.981], [8.678, 7.667, 18.247], [4.857, 9.659, 23.44], [8.184, 10.291, 16.775], [6.233, 6.16, 21.977], [-0.352, 0.923, 19.386], [7.349, 4.411, 21.698], [3.65, 7.273, 16.399], [2.419, 6.161, 23.504], [2.19, 6.24, 17.182], [6.236, 9.662, 21.976], [0.892, 2.618, 19.814], [8.33, 2.977, 13.59], [7.392, 9.18, 18.307], [5.717, 4.514, 17.771], [3.566, 7.905, 23.067], [0.981, 6.155, 21.98], [7.67, 9.661, 23.504], [1.913, 4.682, 14.398], [-0.392, 6.162, 23.452], [6.233, 2.662, 21.983], [3.44, 6.101, 18.934], [5.794, 6.11, 19.937], [6.099, 9.576, 19.878], [7.517, 2.366, 16.672], [3.748, 9.67, 18.874], [9.629, 8.279, 15.375], [8.676, 4.94, 18.342], [6.077, 2.781, 19.79], [7.669, 2.66, 23.511], [4.857, 6.159, 23.444], [-0.391, 2.658, 23.454], [2.098, 4.407, 21.695], [0.989, 6.038, 15.503], [7.842, 5.355, 15.57], [2.534, 0.413, 12.53], [9.49, 6.389, 16.555], [1.631, 10.588, 15.348], [4.83, 7.232, 12.632], [5.256, 5.751, 15.975], [1.072, 1.483, 13.608], [1.848, 2.676, 17.232], [8.814, 7.839, 13.133], [7.64, 1.037, 13.189], [0.853, 7.698, 17.725], [3.149, 4.588, 16.292], [6.612, 6.65, 13.616], [3.799, 5.571, 13.786], [5.643, 3.952, 14.501], [3.182, 3.15, 13.453], [5.887, 7.907, 17.769], [3.874, 9.64, 16.065]]}, "run_times": ["melt and quench of 2 cells with the learned potential PET-MAD, 64 runs (163 atoms): 2,127 to 6,183 s each on 4 vCPUs (AMD EPYC, Intel Xeon).", "r²SCAN relaxation in VASP, 128 runs (163 atoms): 764 to 6,133 s each on 16 vCPUs (AMD EPYC, Intel Xeon).", "HSE06 single point in VASP, 4 runs (163 atoms): 1,410 to 1,821 s each on 16 vCPUs (AMD EPYC, Intel Xeon)."]}